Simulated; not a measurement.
{"formula": "CrTiBr6", "space_group": "C2/c", "property": "refractive index and optical absorption", "method": {"name": "r²SCAN+U+rVV10 by independent particles, moved to HSE06's gap, without excitons, local fields, phonons or spin–orbit coupling", "program": "dft", "known_error": "We have no test on magnets, and in our tests on 54 other crystals with direct gaps over 1.2 eV, it missed the refractive index measured below the gap by 3% on average."}, "notes": ["In a magnet one shift for all transitions is crude, and those within an ion's own shell, which colour many such crystals, are missing. Local fields would lower the index and the absorption most for light polarised perpendicular to its layers. In our tests on four layered semiconductors, that index less the one within the layers was 0.2 to 0.6 too high, so a large birefringence may be half the real one, and a small one many times too small or of the wrong sign.", "HSE06 can hold up moments and open a false gap in a compound that is really a metal, as many with one d electron or a mixed valence are.", "The onsets share the error of HSE06's gap. In our tests on 44 magnetic insulators of 3d metals, HSE06 missed the measured gap, mostly an edge of absorption, by 0.7 eV on average, and was usually too wide.", "The remaining notes are on the crystal's structure and ground state.", "The crystal's structure is within 0.1 Å of space group P-31c.", "In our tests on five chlorides and bromides, the gap in r²SCAN with a U was up to 1.5 eV too narrow.", "r²SCAN+U+rVV10 can choose the wrong magnetic order, or give one to a crystal that really has none.", "With a U, an order of the d orbitals can distort a crystal far more than it really does."], "values": {"refractive_index_at_long_wavelengths": 2.13, "electronic_permittivity": 4.52, "refractive_index_at_589_nm": 2.3, "refractive_index_at_589_nm_by_polarisation": {"along c": 2.2, "along b": 2.34, "along a": 2.35}, "birefringence_at_long_wavelengths": 0.089, "birefringence_at_589_nm": 0.149, "abbe_number": null, "onset_of_direct_absorption_at_1_per_μm_eV": 2.22, "onset_above_band_gap_eV": 0.08, "onset_of_direct_absorption_at_10_per_μm_eV": 3.32, "direct_absorption_at_589_nm_per_μm": 0, "efficiency_of_an_ideal_solar_cell_0.5_μm_thick_by_direct_absorption_percent": 13.2}, "structure": {"cell": {"a": 6.452, "b": 11.166, "c": 12.356, "beta": 90.22}, "sites": [["Cr", "4e", 0, 0.0022, 0.25], ["Ti", "4e", 0, 0.6673, 0.25], ["Br", "8f", 0.1498, 0.1614, 0.8675], ["Br", "8f", 0.17, 0.1556, 0.3692], ["Br", "8f", 0.1814, 0.4911, 0.8678]], "relaxed_in": "r²SCAN+U+rVV10 (U = 1 eV on Cr and 1.4 eV on Ti)", "starting_structure": "a calculated one, made by putting other elements into a structure from the Materials Project or the Crystallography Open Database and relaxing it with the learned potential PET-OMat"}, "ground_state": {"method": "r²SCAN+U+rVV10", "program": "dft", "energy_above_hull_meV_per_atom": 6, "magnetic_order": "antiferromagnetic", "kind_of_order_is_decided_in_this_method": false}, "notes_on_the_results": {"notes": ["Every transition is moved up by 0.87 eV, which makes the least direct gap 2.18 eV, as in HSE06. The band gap in HSE06 is 2.14 eV, and without phonons nothing is absorbed between the two.", "The transition across r²SCAN+U+rVV10's least direct gap is weak: its Kane energy 2|p|²/m is 0.01 eV, as a mean over polarisations. The first transition at that point whose mean Kane energy is 1 eV or more lies 1.94 eV higher.", "The polarisations' onsets lie close together: their spread, from where one reaches 1 per μm to where all do, is 0.07 eV.", "Up to 9 eV, the mean ε₂, smoothed by 0.1 eV, has peaks of 0.67 at 2.4 eV, 4.5 at 5.1 eV and 5.6 at 5.9 eV.", "The mean index doesn't rise from 656 nm to 486, where it is 2.24 and 2.21, so it has no Abbe number.", "Sunlight (AM1.5G) offers 11.8 mA/cm² above the band gap of 2.14 eV, of which a film 500 nm thick on a mirror, with no reflection at its front, absorbs 7.8. With only the radiative loss of a perfect absorber with that gap, a film's efficiency would be 13.2%.", "The remaining notes are on the crystal's structure and ground state.", "The crystal's relaxation began in space group P-31c with 16 atoms in the primitive cell, and didn't keep that symmetry."]}, "run_times": {"this_property": ["HSE06 single point with band energies (32 atoms, 8 k-points, bands at 5 k-points, spin-polarised): 2.8 min on 32 vCPUs (Intel Xeon).", "r²SCAN+U+rVV10 single point with independent-particle optics (32 atoms, 54 k-points, 334 bands, k·p interpolation between the k-points, spin-polarised): 6.6 min on 16 vCPUs (Intel Xeon).", "r²SCAN+U+rVV10 single point with independent-particle optics (32 atoms, 54 k-points, 1 k-point for the optics, 89 empty bands, spin-polarised): 2.6 min on 16 vCPUs (Intel Xeon).", "Together these used 3.9 vCPU-hours."]}}